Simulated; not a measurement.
{"material": "amorphous Ge₂₅Se₄₆S₂₉", "family": "infrared chalcogenide glasses", "design": {"base": "Se", "second": "S", "second_percent": 29, "third": "Ge", "third_percent": 25, "fourth": null, "fourth_percent": 0}, "nominal_atomic_percent": {"Ge": 25.0, "S": 29.0, "Se": 46.0}, "method": "One cell of this glass, which learned potentials quenched from the melt and DFT then relaxed. One cell's values scatter about the glass's. The melts were cooled under a load, which was chosen to bring six trial glasses near their measured densities. So fast a quench leaves more disorder than a real glass has, and the composition may really crystallise or unmix. VASP then calculated the cells in r²SCAN+rVV10 at one k-point, without spin. A cell counts as relaxed if no force is over 0.15 eV/Å. A learned potential proposes how the ions follow a strain or a field, and directions in which it slides are pinned. That can leave one cell's modulus a fifth too high. The moduli are Voigt's averages, an upper bound. Neighbours are counted within 0.4 Å of the sum of their covalent radii but not across four-membered rings, and their means are over the atoms. The mean bond length averages each kind of bond's median. The formation energy is from the elements' crystals and molecules, whose runs had their own cutoff and k-meshes, with no correction. The electrons' responses are plain r²SCAN's. The spectrum is of independent electrons on a finer mesh, with the empty bands raised by HSE06's shift. Tauc's line is fitted where α is 100,000 to 400,000 per cm. The index is at 1550 nm, from that spectrum alone. The index leaves out the defects' absorption, below the Tauc gap or under 0.25 eV in r²SCAN. A nearly gapless cell's index can be a fifth from the others'.", "check_against_measurements": {"summary": "Against measurements on chalcogenide films and glasses, this method's mean error, and its root-mean-square error in a change, were: density 3% low and 4% (32 cases, and 1 with no value); Young's modulus 14% low and 20% (32 cases); index 7% high and 11% (18 cases); dielectric constant κ 4% high and 24% (8 cases, and 2 with no value); Tauc gap 22% low and 29% (27 cases). Over amorphous materials of all sorts, they were 1% high and 2% for 50 bond lengths, and 1% high and 13% for 53 coordination numbers. Between like materials the Tauc gap did no better than predicting no change. There were too few cases to judge dielectric constant κ. No formation energy or thermal conductivity was compared.", "properties": {"density": {"bar": "met", "least_change_taken_as_resolved": "10%"}, "Young's modulus": {"bar": "missed, with an error in a change of 20%, against a bar of 13% and 44% for predicting no change", "least_change_taken_as_resolved": "22%"}, "refractive index": {"bar": "missed, with an error in a change of 11%, against a bar of 3.5% and 22% for predicting no change", "least_change_taken_as_resolved": "13%"}, "mean bond length": {"bar": "missed, with an error in a change of 2.7% among films, against a bar of 2% and 22% for predicting no change", "least_change_taken_as_resolved": "4%"}, "mean coordination number": {"bar": "missed, with an error in a change of 13% (15% among films), against a bar of 10% and 69% for predicting no change", "least_change_taken_as_resolved": "17%"}}, "failed": {"Tauc gap, between like materials": "an error in a change of 29%, against a bar of 9% and 24% for predicting no change"}}, "atoms_in_the_cell": {"Ge": 25, "S": 29, "Se": 46}, "density_g_per_cm3": 3.451, "youngs_modulus_gpa": 11.173, "mean_coordination": 2.5, "mean_bond_length_angstrom": 2.306, "formation_energy_ev_per_atom": -0.158, "bulk_modulus_gpa": 8.892, "shear_modulus_gpa": 4.329, "failures": [], "structure_from_the_learned_potential": {"cubic_cell_side_angstrom": 14.461, "positions_angstrom": {"Ge": [[7.279, 7.931, 4.471], [9.428, 5.198, 10.954], [2.783, 4.249, 1.497], [6.606, 0.03, 10.396], [9.047, 14.161, 0.094], [13.971, 3.505, 1.999], [8.605, 10.563, 14.091], [0.285, 11.785, 1.456], [9.754, 2.929, 1.692], [8.72, 9.236, 6.753], [7.101, 0.745, 6.98], [9.634, 3.174, 8.003], [6.727, 12.516, 2.045], [0.207, 6.479, 11.834], [7.94, 4.907, 3.067], [13.703, 9.258, 11.645], [4.632, 6.011, 3.955], [0.103, 13.335, 9.96], [5.553, 9.807, 12.528], [8.349, 7.47, 12.651], [6.636, 11.9, 7.97], [12.057, 4.139, 9.07], [4.243, 4.06, 9.752], [14.192, 0.519, 2.674], [5.772, 13.135, 4.729]], "S": [[5.519, 4.94, 8.103], [11.497, 4.41, 11.203], [7.633, 3.561, 1.313], [11.615, 10.073, 5.036], [5.075, 8.154, 4.398], [1.173, 0.599, 10.879], [1.402, 6.458, 13.746], [9.75, 8.658, 13.937], [7.837, 13.141, 3.886], [11.487, 2.036, 8.588], [5.397, 0.693, 5.56], [8.648, 5.305, 13.038], [4.654, 12.744, 2.851], [8.011, 7.065, 2.539], [2.609, 1.84, 4.029], [13.247, 12.747, 11.688], [4.226, 10.756, 14.061], [7.615, 10.007, 8.577], [10.688, 5.133, 7.623], [8.252, 13.326, 7.39], [5.54, 12.609, 9.792], [1.086, 4.878, 2.791], [13.936, 11.88, 6.916], [6.849, 13.89, 0.317], [13.452, 10.255, 0.484], [13.113, 13.072, 2.34], [8.135, 9.957, 4.729], [4.382, 9.463, 10.615], [6.092, 1.498, 8.789]], "Se": [[1.855, 13.249, 0.208], [8.133, 3.584, 9.801], [10.028, 0.6, 2.043], [12.463, 7.32, 12.141], [8.108, 6.955, 6.465], [2.884, 5.274, 5.402], [2.9, 12.202, 12.905], [12.246, 10.974, 10.875], [2.125, 4.318, 13.658], [9.071, 7.483, 10.372], [7.118, 10.263, 1.461], [5.078, 11.461, 6.258], [5.243, 3.194, 11.772], [12.606, 5.025, 0.834], [0.969, 8.227, 10.388], [8.966, 14.206, 10.838], [1.645, 14.342, 3.921], [3.868, 6.223, 7.323], [12.119, 8.095, 4.253], [1.662, 11.549, 9.499], [10.989, 9.865, 7.134], [1.753, 10.664, 3.033], [10.142, 4.207, 3.639], [7.496, 11.078, 12.075], [2.796, 0.721, 9.344], [6.312, 4.493, 4.71], [0.303, 1.695, 0.691], [0.591, 9.61, 13.56], [1.137, 8.426, 2.932], [6.116, 7.701, 13.411], [12.972, 2.241, 3.765], [10.313, 12.157, 14.393], [5.181, 7.569, 9.892], [4.322, 6.033, 1.615], [11.288, 3.351, 14.368], [3.861, 2.239, 2.245], [1.649, 11.775, 7.153], [0.467, 4.314, 10.875], [14.213, 4.976, 8.745], [8.667, 2.251, 6.059], [9.277, 1.169, 12.662], [5.271, 0.883, 12.164], [14.38, 7.887, 4.852], [2.608, 2.826, 8.451], [13.472, 13.82, 7.867], [3.724, 6.022, 11.018]]}}, "structure_relaxed_by_dft": {"cubic_cell_side_angstrom": 14.532, "positions_angstrom": {"Ge": [[7.317, 7.971, 4.484], [9.473, 5.211, 11.033], [2.762, 4.276, 1.511], [6.617, 0.034, 10.455], [9.042, 14.226, 0.057], [14.041, 3.53, 1.976], [8.594, 10.638, 14.147], [0.328, 11.845, 1.441], [9.779, 2.9, 1.704], [8.749, 9.285, 6.791], [7.114, 0.75, 7.045], [9.633, 3.199, 8.106], [6.761, 12.598, 2.059], [0.215, 6.477, 11.908], [7.995, 4.933, 3.07], [13.83, 9.275, 11.719], [4.669, 6.02, 3.958], [0.156, 13.381, 10.042], [5.543, 9.889, 12.533], [8.384, 7.536, 12.686], [6.648, 11.952, 8.031], [12.094, 4.186, 9.146], [4.218, 4.08, 9.734], [14.275, 0.523, 2.663], [5.817, 13.19, 4.771]], "S": [[5.559, 4.94, 8.107], [11.547, 4.428, 11.294], [7.661, 3.574, 1.323], [11.652, 10.083, 5.078], [5.103, 8.176, 4.371], [1.207, 0.635, 10.919], [1.413, 6.464, 13.826], [9.778, 8.754, 13.957], [7.875, 13.245, 3.905], [11.508, 2.075, 8.646], [5.405, 0.674, 5.619], [8.732, 5.38, 13.137], [4.685, 12.795, 2.894], [8.077, 7.1, 2.552], [2.621, 1.871, 4.085], [13.468, 12.757, 11.836], [4.171, 10.76, 14.085], [7.636, 10.051, 8.621], [10.661, 5.188, 7.741], [8.258, 13.392, 7.442], [5.545, 12.668, 9.853], [1.066, 4.924, 2.803], [14.032, 11.987, 6.955], [6.838, 13.969, 0.316], [13.527, 10.383, 0.429], [13.223, 13.123, 2.356], [8.161, 10.011, 4.764], [4.419, 9.524, 10.588], [6.111, 1.518, 8.853]], "Se": [[1.925, 13.301, 0.24], [8.128, 3.604, 9.911], [10.051, 0.564, 2.011], [12.542, 7.349, 12.181], [8.117, 6.994, 6.486], [2.928, 5.279, 5.424], [2.927, 12.279, 12.947], [12.39, 11.032, 11.016], [2.095, 4.294, 13.749], [9.09, 7.484, 10.4], [7.159, 10.342, 1.488], [5.112, 11.51, 6.293], [5.193, 3.232, 11.772], [12.65, 5.001, 0.75], [1.032, 8.21, 10.479], [8.982, 14.308, 10.86], [1.662, 14.428, 3.917], [3.949, 6.26, 7.317], [12.228, 8.11, 4.325], [1.711, 11.633, 9.529], [11.026, 9.899, 7.182], [1.809, 10.69, 2.968], [10.186, 4.185, 3.645], [7.478, 11.203, 12.143], [2.833, 0.757, 9.403], [6.384, 4.549, 4.745], [0.357, 1.721, 0.695], [0.626, 9.618, 13.657], [1.146, 8.451, 2.896], [6.139, 7.793, 13.427], [13.036, 2.247, 3.732], [10.313, 12.233, 14.432], [5.236, 7.618, 9.916], [4.34, 6.03, 1.614], [11.343, 3.263, 14.464], [3.882, 2.315, 2.341], [1.659, 11.924, 7.164], [0.435, 4.299, 10.968], [14.279, 4.951, 8.82], [8.691, 2.263, 6.148], [9.269, 1.172, 12.706], [5.282, 0.894, 12.204], [14.509, 7.936, 4.855], [2.609, 2.841, 8.422], [13.515, 13.875, 8.014], [3.843, 6.028, 11.098]]}}, "run_times": ["melt and quench on a learned NEP in LAMMPS, and an anneal on PET-MAD-S 1.6, 6 runs (100 atoms): 1,004 to 1,034 s each on 4 vCPUs (AMD EPYC).", "r²SCAN+rVV10 relaxation in VASP, 6 runs (100 atoms): 266 to 2,610 s each on 16 vCPUs (AMD EPYC, Intel Xeon).", "r²SCAN response to a field in VASP, 4 runs (100 atoms): 1,356 to 3,046 s each on 16 vCPUs (AMD EPYC, Intel Xeon).", "r²SCAN+rVV10 force constants in VASP, 4 runs (100 atoms): 561 to 1,032 s each on 16 vCPUs (AMD EPYC, Intel Xeon).", "r²SCAN+rVV10 elastic constants in VASP, 6 runs (100 atoms): 848 to 1,541 s each on 16 vCPUs (AMD EPYC, Intel Xeon).", "HSE06 levels in VASP, 4 runs (100 atoms): 138 to 234 s each on 16 vCPUs (AMD EPYC, Intel Xeon).", "r²SCAN optical spectrum in VASP, 4 runs (100 atoms): 399 to 1,259 s each on 16 vCPUs (AMD EPYC, Intel Xeon)."]}